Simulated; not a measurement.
{"formula": "(C12H14N2)Cl2", "space_group": "P-1", "property": "relaxed structure and formation energy", "method": {"name": "r²SCAN+rVV10", "program": "dft", "known_error": "On molecular and organic crystals with hydrogen in our tests, none with a Hubbard U, it put 14 formation energies 0.1 eV per atom below their measured enthalpies, and made volumes 5% too small, on average. Its competing phases and elements may have used any of our builds. Put on one zero, their energies agreed within 0.13 meV per atom in nine of ten, but about one magnetic run in fifty ended in another state."}, "notes": ["The hull is built from a list of measured and predicted phases of these elements, in the same method. Most of those were relaxed by a learned potential and then loosely by DFT, which in a few left the potential's cell as it was.", "The formation energy leaves out zero-point energy, which matters with so much hydrogen, and in our tests those of compounds rich in N–H bonds lay 0.06 to 0.19 eV per atom below their measured enthalpies.", "The cohesive energy is relative to free atoms, and not to free molecules.", "An organic compound can lie far above the hull and still keep, since its bonds change only over high barriers.", "A label such as C1 counts that element's sites, in the structure's order.", "The formation energy is relative to graphite, H₂ molecules, N₂ molecules and Cl₂ molecules.", "In a crystal of molecules, the gap in r²SCAN+rVV10 was typically 35 to 45% narrower than by G₀W₀ in our tests."], "structure": {"cell": {"a": 5.078, "b": 7.188, "c": 8.353, "alpha": 94.29, "beta": 102.86, "gamma": 98.97}, "sites": [["C", "2i", 0.0192, 0.4273, 0.0565], ["C", "2i", 0.0488, 0.7255, 0.7037], ["C", "2i", 0.0963, 0.5858, 0.8082], ["C", "2i", 0.1174, 0.1468, 0.2603], ["C", "2i", 0.1711, 0.7403, 0.5584], ["C", "2i", 0.2266, 0.1635, 0.1247], ["H", "2i", 0.0099, 0.7411, 0.4471], ["H", "2i", 0.1616, 0.035, 0.3364], ["H", "2i", 0.2243, 0.4858, 0.781], ["H", "2i", 0.2669, 0.2958, 0.925], ["H", "2i", 0.2836, 0.6263, 0.5403], ["H", "2i", 0.311, 0.8763, 0.5751], ["H", "2i", 0.3557, 0.0685, 0.0899], ["N", "2i", 0.1765, 0.3, 0.0272], ["Cl", "2i", 0.4705, 0.2214, 0.7612]], "relaxed_in": "r²SCAN+rVV10", "before_relaxation": {"source": "a measured one from the Crystallography Open Database", "space_group": "P-1", "cell": {"a": 5.2, "b": 7.271, "c": 8.479, "alpha": 93.88, "beta": 102.35, "gamma": 97.76}, "sites": [["C", "2i", 0.0194, 0.4274, 0.057], ["C", "2i", 0.0447, 0.7275, 0.7064], ["C", "2i", 0.0922, 0.5879, 0.8096], ["C", "2i", 0.1195, 0.1455, 0.2564], ["C", "2i", 0.1655, 0.7445, 0.5617], ["C", "2i", 0.2255, 0.1636, 0.1223], ["H", "2i", 0.0239, 0.7395, 0.4638], ["H", "2i", 0.1568, 0.0483, 0.3232], ["H", "2i", 0.2043, 0.5012, 0.7875], ["H", "2i", 0.249, 0.296, 0.944], ["H", "2i", 0.2663, 0.6415, 0.5512], ["H", "2i", 0.2853, 0.8635, 0.5756], ["H", "2i", 0.3362, 0.0774, 0.0967], ["N", "2i", 0.1763, 0.3002, 0.0264], ["Cl", "2i", 0.4752, 0.2255, 0.7676]]}}, "values": {"formation_energy_eV_per_atom": -0.173, "energy_above_hull_meV_per_atom": 174, "cohesive_energy_eV_per_atom": 4.75, "band_gap_eV": 2.48, "gap_is_direct": false, "least_direct_gap_eV": 2.49, "density_g_per_cm3": 1.46, "volume_Å3_per_atom": 9.72, "magnetic_order": "none", "dimensions_of_bonding": 0, "is_polar": false, "nearest_neighbours_Å": {"H–N": 1.06, "C–H": 1.08, "C–N": 1.34, "C–C": 1.37, "H–Cl": 1.98}, "neighbours": {"C1": "1 N at 1.35 Å and 2 C at 1.39 and 1.47 Å", "C2": "3 C (1 at 1.39, 1 at 1.40 and 1 at 1.48 Å)", "C3 and C4": "1 H at 1.08 to 1.09 Å and 2 C at 1.37 to 1.40 Å (C–C–C 119 to 121°)", "C5": "3 H (2 at 1.09 and 1 at 1.10 Å) and 1 C at 1.48 Å", "C6": "1 H at 1.08 Å, 1 N at 1.34 Å and 1 C at 1.37 Å (N–C–C 121°)", "H1, H2, H3, H5, H6 and H7": "1 C at 1.08 to 1.10 Å", "H4": "1 N at 1.06 Å, facing 1 Cl at 1.98 Å (N–H···Cl 163°)", "N": "1 H at 1.06 Å and 2 C at 1.34 and 1.35 Å (C–N–C 122°)", "Cl": "1 H at 1.98 Å"}, "lowest_mixture_of_other_formulas": [{"formula": "NH4Cl", "space_group": "P-43m", "share_of_atoms": 0.4, "formation_energy_eV_per_atom": -0.706, "structure_is_from": "the Materials Project"}, {"formula": "C", "share_of_atoms": 0.35}, {"formula": "CH4", "space_group": "I-43m", "share_of_atoms": 0.25, "formation_energy_eV_per_atom": -0.258, "structure_is_from": "the Materials Project"}], "energy_above_that_mixture_meV_per_atom": 174}, "measured": ["Measured at 173 K: a = 5.200 Å, b = 7.271 Å, c = 8.479 Å, α = 93.88°, β = 102.35° and γ = 97.76° (Eckensberger et al., Acta Crystallographica E, 2008; COD 2219242). The relaxed volume is 5.5% smaller. In the measured cell, the relaxed fractional coordinates put every atom but H within 0.06 Å of its measured place, and every H within 0.21 Å. A measured place of H is often rough, above all where it was found with X-rays, which hardly see H and put it too near the atom that it is bonded to.", "Measured: volume 9.91 Å³/atom (120 K, diffraction).", "Measured: volume 9.93 Å³/atom (diffraction)."], "notes_on_the_results": {"notes": ["DFT reaches this structure both by itself and after a learned potential has taken the relaxation's first steps. No distortion of lower symmetry was looked for, except any that an order of spins or orbitals brings, so the crystal may be unstable against one.", "Its volume ends 6% smaller than in the measured structure from which it began. The calculation leaves out thermal and zero-point expansion.", "The strongest bonds, judged by their lengths, form separate C₁₂H₁₄N₂ groups and single Cl atoms, and the shortest contact between those is H–Cl at 1.98 Å. Between atoms other than H it is N–Cl at 3.01 Å.", "Another structure of this formula, a measured one (COD 1556810) in space group P-1 too, made of separate Cl and C₁₂H₁₄N₂ groups whose atoms are bonded differently, lies 23 meV per atom below the crystal. That structure has a formation energy of −0.196 eV per atom and 9.6 Å³ per atom, and is listed with 60 atoms in its primitive cell. On its own mesh of k-points, that structure's gap is 3.2 eV in r²SCAN+rVV10.", "No moments survive from a start with parallel spins.", "The band gap is indirect, from a point near k = (0.42, −0.08, 0.17) to the zone-boundary point k = (0.5, 0, 0). At their nearest, the two edges' k-points lie 0.17 Å⁻¹ apart. The least direct gap lies at the zone-boundary point k = (0.5, 0, 0). Here k is in the reciprocal axes of the conventional cell."]}, "run_times": {"relaxation_and_ground_state": ["The learned potential PET-MAD, first guess at the structure, which DFT may not use (30 atoms): 16 s on 4 vCPUs (Intel Xeon).", "r²SCAN+rVV10 single point, 2 runs (30 atoms, 40 k-points, spin-polarised): 7 s each on 16 vCPUs (AMD EPYC).", "r²SCAN+rVV10 relaxation, 4 runs (30 atoms): from 8 s (24 k-points, 6 steps) to 17 s (40 k-points, 12 steps) on 16 vCPUs (AMD EPYC), summing to 47 s.", "r²SCAN+rVV10 single point with band energies, 2 runs (30 atoms, 40 k-points): 8 s (bands at 38 k-points) and 10 s (bands at 129 k-points) on 16 vCPUs (AMD EPYC).", "Together these used 22 vCPU-minutes."]}}